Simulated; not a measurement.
{"formula": "Sc2Co12B7", "space_group": "P-6", "property": "Bader charges", "method": {"name": "r²SCAN, with Bader's analysis of the density", "program": "our DFT code", "known_error": "In our tests on over 100 crystals, our DFT code's and VASP's mean charges of an element differed by 0.01 e in the median, and by about 0.3 e at most, in perchlorates, where our DFT code's match a calculation with all the electrons."}, "notes": ["Sites are numbered by element in the order of the structure's list, and are given only where an element's atoms differ by 0.05 e or more.", "A Bader charge is not an oxidation state: in a salt it's usually smaller, and in an alloy it also counts how the atoms share the space.", "Our own script averages the atoms' charges, and gives any maximum of the density on a bond between two like atoms of a non-metal or metalloid to those atoms.", "Electrons between the atoms, as in an electride, count as an atom's unless the density has a maximum there.", "The remaining notes are on the crystal's structure and ground state.", "r²SCAN puts the magnetic metals Cr, Fe and Co too low in energy beside many of their compounds, so one that has been made can seem unstable, most of all where that element is among its competing phases.", "r²SCAN can give a metal moments that are too large, or that the real one lacks, and can choose the wrong order."], "caution": "The crystal's structure or ground state is in some doubt; see the notes after the results.", "values": {"mean_charges_e": {"Sc": 1.66, "Co": -0.01, "B": -0.45}, "charges_of_unlike_sites_e": {"Co1": -0.11, "Co2": -0.08, "Co3": -0.14, "Co4": 0.27, "B1": -0.26, "B2": -0.46, "B3": -0.5}, "mean_basin_volumes_Å3": {"Sc": 9.3, "Co": 10.0, "B": 8.2}}, "structure": {"cell": {"a": 8.257, "c": 3.33}, "sites": [["Sc", "1a", 0, 0, 0], ["Sc", "1d", "1/3", "2/3", 0.5], ["Co", "3j", 0.0933, 0.3912, 0], ["Co", "3j", 0.3913, 0.217, 0], ["Co", "3k", 0.0576, 0.7696, 0.5], ["Co", "3k", 0.5478, 0.1213, 0.5], ["B", "1e", "2/3", "1/3", 0], ["B", "3j", 0.0789, 0.6319, 0], ["B", "3k", 0.2699, 0.0489, 0.5]], "relaxed_in": "r²SCAN", "starting_structure": "a calculated one from the Alexandria database"}, "ground_state": {"method": "r²SCAN", "program": "our DFT code", "energy_above_hull_meV_per_atom": 84, "magnetic_order": "antiferromagnetic", "kind_of_order_is_decided_in_this_method": false}, "notes_on_the_results": {"notes": ["The remaining notes are on the crystal's structure and ground state.", "The magnetic order is undecided, since the lowest states are too close to rank with confidence."]}, "run_times": {"this_property": ["Our DFT code, r²SCAN single point with Bader charges (42 atoms, 270 k-points, spin-polarised): 8.3 min on 16 vCPUs (AMD EPYC)."]}}